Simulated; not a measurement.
{"formula": "C11H9CdN7O4", "space_group": "P-1", "property": "Bader charges", "method": {"name": "r²SCAN+rVV10, with Bader's analysis of the density", "program": "our DFT code", "known_error": "In our tests on over 100 crystals, our DFT code's and VASP's mean charges of an element differed by 0.01 e in the median, and by about 0.3 e at most, in perchlorates, where our DFT code's match a calculation with all the electrons."}, "notes": ["Sites are numbered by element in the order of the structure's list, and are given only where an element's atoms differ by 0.05 e or more.", "A Bader charge is not an oxidation state: in a salt it's usually smaller, and in an alloy it also counts how the atoms share the space.", "Our own script averages the atoms' charges, and gives any maximum of the density on a bond between two like atoms of a non-metal or metalloid to those atoms.", "The remaining notes are on the crystal's structure and ground state.", "In a crystal of molecules, the gap in r²SCAN+rVV10 was typically 35 to 45% narrower than by G₀W₀ in our tests."], "values": {"mean_charges_e": {"Cd": 1.34, "C": 0.34, "O": -0.64, "N": -0.53, "H": 0.13}, "charges_of_unlike_sites_e": {"C1": 0.35, "C2": 0.52, "C3": 0.01, "C4": 0.99, "C5": 0.0, "C6": 0.35, "C7": 0.01, "C8": 0.03, "C9": 0.52, "C10": 0.0, "C11": 0.99, "O1": -0.66, "O2": -0.63, "O3": -0.68, "O4": -0.6, "N1": -0.77, "N2": 0.51, "N3": -0.93, "N4": 0.52, "N5": -1.34, "N6": -0.93, "N7": -0.76, "H1": 0.18, "H2": 0.12, "H3": 0.16, "H4": 0.12, "H5": 0.12, "H6": 0.12, "H7": 0.14, "H8": 0.09, "H9": 0.11}, "mean_basin_volumes_Å3": {"Cd": 14.8, "C": 10.1, "O": 14.9, "N": 11.9, "H": 6.0}}, "structure": {"cell": {"a": 7.613, "b": 9.521, "c": 10.593, "alpha": 111.08, "beta": 89.76, "gamma": 112.7}, "sites": [["Cd", "2i", 0.1389, 0.1993, 0.1548], ["C", "2i", 0.0637, 0.4191, 0.8427], ["C", "2i", 0.2043, 0.6915, 0.9355], ["C", "2i", 0.2312, 0.5486, 0.9199], ["C", "2i", 0.2431, 0.5955, 0.2546], ["C", "2i", 0.2617, 0.6712, 0.6129], ["C", "2i", 0.2657, 0.5206, 0.5875], ["C", "2i", 0.3437, 0.7662, 0.302], ["C", "2i", 0.3838, 0.2694, 0.6212], ["C", "2i", 0.4353, 0.788, 0.7006], ["C", "2i", 0.4662, 0.1682, 0.6362], ["C", "2i", 0.4989, 0.5627, 0.331], ["O", "2i", 0.0291, 0.1563, 0.3552], ["O", "2i", 0.1085, 0.9714, 0.2251], ["O", "2i", 0.1972, 0.0239, 0.961], ["O", "2i", 0.3219, 0.264, 0.9619], ["N", "2i", 0.0324, 0.6535, 0.8722], ["N", "2i", 0.05, 0.025, 0.3351], ["N", "2i", 0.0531, 0.514, 0.1849], ["N", "2i", 0.2991, 0.119, 0.9036], ["N", "2i", 0.3178, 0.4967, 0.2699], ["N", "2i", 0.4349, 0.5514, 0.6574], ["N", "2i", 0.4601, 0.2846, 0.273], ["H", "2i", 0.018, 0.2872, 0.8086], ["H", "2i", 0.1501, 0.6961, 0.5756], ["H", "2i", 0.1671, 0.3961, 0.524], ["H", "2i", 0.2345, 0.2186, 0.576], ["H", "2i", 0.3001, 0.82, 0.9886], ["H", "2i", 0.2778, 0.843, 0.2877], ["H", "2i", 0.3557, 0.5411, 0.9597], ["H", "2i", 0.3786, 0.0366, 0.6013], ["H", "2i", 0.4867, 0.9207, 0.7476]], "relaxed_in": "r²SCAN+rVV10", "starting_structure": "a measured one from the Crystallography Open Database"}, "ground_state": {"method": "r²SCAN+rVV10", "program": "our DFT code", "energy_above_hull_meV_per_atom": 406, "magnetic_order": "none"}, "notes_on_the_results": {"notes": ["The remaining notes are on the crystal's structure and ground state.", "Its volume ends 6% smaller than in the measured structure from which it began. The calculation leaves out thermal and zero-point expansion."]}, "run_times": {"this_property": ["Our DFT code, r²SCAN+rVV10 single point with Bader charges (64 atoms, 64 k-points): 32 s on 16 vCPUs (AMD EPYC)."]}}